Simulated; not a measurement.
{"formula": "ZnSiAs2", "space_group": "I-42d", "property": "orbital make-up of the electronic states", "method": {"name": "r²SCAN, with Löwdin's projections of the states", "program": "our DFT code", "known_error": "In our tests on 61 crystals, our DFT code and VASP agreed within 0.05 eV on a centre and 1 point on a share nine times in ten, but another choice of orbitals often changes a share by 10 to 60% of itself, and typically moves a centre by 0.1 eV, or by 0.3 for an early metal's d and 0.7 for a metal's p."}, "notes": ["Our DFT code projects the states on free atoms' orbitals, made orthogonal by Löwdin's method, and our own script averages over energy, so counts and shares are approximate.", "A shell's centre is the mean energy of the middle 80% of its filled states, over all its element's atoms, and its marks are the means around their 10% and 90% points. Its count includes its share of the bonds, so a formally empty shell has one too.", "In our tests against measurement (in arXiv:1505.05245 and arXiv:2007.11150), r²SCAN put the d states of Zn and Cd 1.6 to 3.2 eV too high.", "Energies are from the valence-band top, and states are counted down to −17 eV. A shell may have gaps between its marks, so its centre is a mean and needn't be a level. Weight in a distant band can pull a mark far out, and the centre too.", "The shares of the highest filled and the lowest empty state are means over any states that are degenerate with them. Those within 0.3 eV can differ, since a flatter band nearby can outweigh that state.", "The rest of the states lies in shells that aren't named, such as most elements' outer s, or in no orbital, as between the atoms. Most metals' empty p shells aren't projected on, so their neighbours' counts and shares take in part of that weight.", "The remaining notes are on the crystal's structure and ground state.", "The gap in r²SCAN is typically 20 to 30% too narrow, by our tests."], "values": {"filled_shells": {"Zn 3d": {"electrons_per_atom": 10.0, "centre_eV": -6.98, "lower_mark_eV": -7.3, "upper_mark_eV": -6.6}, "Si 3p": {"electrons_per_atom": 2.4, "centre_eV": null, "lower_mark_eV": null, "upper_mark_eV": -2.0}, "As 4s": {"electrons_per_atom": 1.6, "centre_eV": -11.1, "lower_mark_eV": -12.9, "upper_mark_eV": -4.9}, "As 4p": {"electrons_per_atom": 4.0, "centre_eV": -3.13, "lower_mark_eV": -6.9, "upper_mark_eV": -0.9}}, "shares_within_0.3_eV_of_the_valence_band_top_percent": {"As 4p": 86, "Si 3p": 4, "Zn 3d": 3, "As 4s": 1, "the rest": 6}, "shares_within_0.3_eV_of_the_conduction_band_bottom_percent": {"Si 3p": 39, "As 4p": 21, "As 4s": 9, "the rest": 31}, "shares_of_the_highest_filled_state_percent": {"As 4p": 88, "Si 3p": 3, "Zn 3d": 3, "the rest": 5}, "shares_of_the_lowest_empty_state_percent": {"Si 3p": 49, "As 4s": 12, "As 4p": 10, "the rest": 29}}, "structure": {"cell": {"a": 5.606, "c": 10.926}, "sites": [["Zn", "4a", 0, 0, 0], ["Si", "4b", 0, 0, 0.5], ["As", "8d", 0.2628, 0.25, 0.125]], "relaxed_in": "r²SCAN", "starting_structure": "a calculated one from the Materials Project"}, "ground_state": {"method": "r²SCAN", "program": "our DFT code", "energy_above_hull_meV_per_atom": 0, "magnetic_order": "none"}, "notes_on_the_results": {"notes": ["Part of Si 3p lies far down, among the s bands, which pull its lower mark down to −11.6 eV, and can pull its centre too, which comes out at −5.17 eV, so neither is given as a value."]}, "run_times": {"this_property": ["Our DFT code, r²SCAN single point with density of states (8 atoms, 5×5×5 k-mesh, 11×11×11 k-mesh for the density of states): 9 s on 16 vCPUs (AMD EPYC)."]}}